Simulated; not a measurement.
{"material": "amorphous Si₈₅Al₉Sr₆ oxide", "nominal_atomic_percent": {"Al": 3.11, "O": 65.46, "Si": 29.36, "Sr": 2.07}, "how_its_cells_were_made": "The learned potential PET-MAD-S 1.6 cooled 6 melts of about 100 atoms (starting temperature 4400 to 4500 K) at 96 to 99 K/ps, with its pressure corrected to DFT's, to 45% of their starting temperature, and then to 300 K in a few ps. VASP, in r²SCAN+rVV10 without spin, then relaxed each glass's atoms and volume at 0 K. Springs kept the hot anions from pairing. So fast a quench leaves more disorder than a real glass has, and the composition may really crystallise or unmix.", "cell": "Number 4 of 6. One cell's values scatter about the glass's.", "atoms_in_the_cell": {"Al": 2, "O": 65, "Si": 30, "Sr": 2}, "structure": {"method": "A learned potential's quench, last relaxed in r²SCAN+rVV10 by our DFT code.", "cubic_cell_side_angstrom": 11.294, "positions_angstrom": {"Al": [[0.27, 0.37, 5.94], [4.94, 8.16, 6.94]], "O": [[9.49, 9.97, 3.15], [7.52, 0.43, 10.5], [1.32, 1.35, 0.35], [2.13, 6.13, 2.14], [8.38, 1.11, 8.12], [8.0, 6.42, 9.03], [10.5, 7.31, 9.08], [6.17, 8.15, 5.64], [8.11, 8.58, 7.52], [4.13, 7.81, 2.22], [7.1, 2.91, 2.5], [10.19, 9.23, 0.61], [8.6, 7.36, 5.18], [0.76, 3.54, 4.08], [3.97, 4.44, 2.98], [5.96, 2.03, 9.18], [5.35, 9.96, 0.09], [5.71, 3.56, 7.19], [2.97, 3.97, 5.41], [11.11, 3.48, 0.76], [3.51, 10.64, 3.76], [1.1, 4.08, 7.53], [1.37, 1.74, 5.97], [6.77, 2.68, 5.06], [2.43, 5.69, 9.07], [3.57, 0.83, 1.6], [9.86, 4.99, 10.27], [10.5, 2.56, 8.52], [10.34, 3.16, 6.03], [2.56, 10.27, 0.1], [5.79, 7.83, 8.43], [2.43, 3.65, 1.06], [4.4, 9.81, 6.73], [9.22, 0.35, 1.21], [5.38, 1.07, 3.47], [3.79, 8.05, 10.83], [1.91, 8.52, 3.44], [7.59, 9.58, 1.42], [3.33, 6.51, 4.42], [3.9, 10.45, 9.23], [10.08, 0.44, 9.98], [8.01, 9.92, 5.24], [4.19, 5.66, 0.64], [7.76, 4.95, 6.07], [10.93, 0.08, 7.58], [1.43, 3.41, 9.99], [7.76, 0.57, 3.72], [10.06, 0.48, 5.06], [6.26, 10.91, 8.26], [1.15, 10.43, 5.07], [4.31, 1.13, 7.4], [1.96, 8.4, 8.85], [10.15, 5.37, 4.75], [7.55, 8.85, 10.1], [9.94, 5.08, 7.75], [9.47, 3.23, 3.48], [3.56, 3.35, 8.58], [6.14, 7.55, 0.62], [8.91, 2.57, 11.0], [2.85, 1.95, 3.84], [5.37, 5.01, 5.09], [3.59, 7.06, 7.12], [1.36, 10.9, 2.38], [8.78, 4.6, 1.28], [7.83, 5.33, 3.55]], "Si": [[1.89, 10.12, 3.73], [3.88, 4.98, 4.52], [8.96, 10.93, 4.34], [4.85, 2.53, 8.08], [7.74, 8.48, 5.96], [9.68, 3.93, 0.13], [6.42, 4.06, 5.86], [8.28, 4.03, 2.68], [6.71, 9.03, 0.17], [7.03, 0.82, 9.0], [2.62, 7.11, 8.36], [8.59, 5.78, 4.93], [2.15, 0.19, 1.09], [9.98, 1.04, 8.45], [3.15, 4.92, 1.67], [10.54, 3.8, 4.56], [3.9, 9.69, 10.64], [9.24, 10.02, 1.54], [2.81, 7.26, 3.08], [2.16, 4.11, 8.75], [8.95, 0.96, 11.06], [7.35, 7.88, 8.79], [9.61, 6.04, 9.05], [1.96, 2.77, 4.92], [1.23, 2.97, 0.22], [6.79, 1.85, 3.68], [4.67, 10.89, 7.86], [10.78, 3.76, 7.47], [4.57, 7.23, 0.71], [3.81, 0.88, 3.2]], "Sr": [[11.24, 9.34, 9.77], [5.9, 9.65, 3.58]]}}, "density": {"method": "The volume that VASP's r²SCAN+rVV10 gave after the learned potential's quench.", "known_error": "It was 4% from the measured density (root mean square) in 45 oxide glasses and dense films.", "g_per_cm3": 2.43}, "thermal_conductivity": {"method": "Calculated by the harmonic theory of Allen and Feldman, in r²SCAN+rVV10 without spin, by our plane-wave PAW DFT code. That relaxed the cell's atoms again at its volume, to 0.003 eV/Å, and found its force constants by perturbation theory, at 500 eV and Γ. They were interpolated to 4×4×4 wavevectors, with the long-ranged forces of the Born charges. A mode's diffusivity sums its couplings to the others by the heat flux, and we gave that sum's delta function a Gaussian's standard deviation of 1.5 meV, which is four spacings of the lower half of the modes. The modes have Bose–Einstein statistics, and the structure is frozen at every temperature. Anharmonicity, the long free paths of sound waves, any electrons' heat and a film's interfaces are left out.", "known_error": "It usually reads low, and it failed its check on films. For about 55 bulk oxide glasses at room temperature, it gave a median 0.8 of the measured value, and 0.65 to 1.1 for eight in ten. About a quarter of those were measured as diffusivities, which we multiplied by our own heat capacities. For 19 oxide and nitride films the median was 0.8 too, but that range was 0.5 to 1.6, and it predicted the changes between one laboratory's films no better than assuming none. In–Zn and In–Ga–Zn oxides read 0.45 to 0.75, and no oxide of Hf or Zr could be checked. Other temperatures are nearly unchecked, and the cold values can be much lower still, as Si₃N₄'s was at 100 K.", "at_300_k_w_per_m_k": 0.884, "along_x_y_and_z_at_300_k_w_per_m_k": [0.912, 0.977, 0.763], "by_temperature_w_per_m_k": {"100 K": 0.449, "150 K": 0.615, "200 K": 0.732, "250 K": 0.818, "300 K": 0.884, "400 K": 0.976, "500 K": 1.04, "600 K": 1.07}}, "dielectric_response": {"method": "Perturbation theory in r²SCAN+rVV10 by our DFT code, on a shifted 2×2×2 mesh, with the ions' part from the harmonic modes at Γ. One soft mode can dominate that part in a cell.", "known_error": "These weren't themselves checked against measurements. In 356 oxide cells both constants were a median 2% above those of a method in VASP, whose static constant erred by about 25% against measured oxides. That one was 1.6 to 1.8 times too high for five of nine films with much La or Zr, and only 0.4 to 0.6 of the four highest measured constants, those of Nb₂O₅, SrTa₂O₆, LaLuO₃ and a bismuth borate.", "electronic_dielectric_constant": 2.24, "static_dielectric_constant": 4.69, "mean_born_charges_e": {"Al": 2.67, "O": -1.61, "Si": 3.14, "Sr": 2.44}}, "run_times": ["r²SCAN+rVV10 relaxation, perturbation theory with a field and Allen–Feldman sums in our DFT code (99 atoms): 386 s on 16 vCPUs (AMD EPYC)."]}